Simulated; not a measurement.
{"formula": "In4As3P", "space_group": "Pmm2", "property": "point defect", "of": {"defect": "C on P's site"}, "method": {"name": "r²SCAN+rVV10 supercell at one k-point, searched from several starting structures in PBEsol, corrected for its size, and set against HSE06's band edges", "program": "VASP 6.6.1, with our DFT code for the band edges and the permittivity, and pydefect 0.10.1 for the correction", "known_error": "Twenty-four acceptors' levels were 0.26 eV from measured ones on average, and mostly too deep; formation energies were 0.5 eV off for Schottky and Frenkel pairs, nearly all in halides, and a like calculation of neutral oxygen vacancies was 0.8 eV off."}, "notes": ["Charges from +1 to −1 were calculated, in a supercell of 48 atoms whose images lie 10.4 Å apart. There, at one mean-value k-point, away from Γ, VASP relaxed eight defect structures with PBEsol, and then, with r²SCAN+rVV10, the best at each charge that the defect held. A relaxation stops, often at its first step in the second functional, once it is predicted to gain under 4 meV more in the first or 8 meV in the second, and that gain is counted. One that runs out of steps may have up to 50 meV left. The size correction (after Kumagai and Oba) uses a static permittivity of 13.7 to 14.4 by axis, from our DFT code's perturbation theory with r²SCAN. That functional gives this crystal a direct gap of only 0.36 eV, so the permittivity is a rough one, from a coarse k-mesh that avoids the points of high symmetry.", "Only the nearest neighbours are listed, so longer bonds may be left out."], "caution": "Some of these results are doubtful; see the notes after them.", "structure": {"cell": {"a": 4.264, "b": 8.531, "c": 6.032}, "sites": [["In", "1a", 0, 0, 0], ["In", "1b", 0, 0.5, 0.0151], ["In", "2h", 0.5, 0.2559, 0.4998], ["As", "1c", 0.5, 0, 0.2544], ["As", "2g", 0, 0.2536, 0.7538], ["P", "1d", 0.5, 0.5, 0.2532]], "relaxed_in": "r²SCAN+rVV10", "starting_structure": "a calculated one from the Materials Project"}, "values": {"host_band_gap_eV": 0.64, "stable_charges": [0, -1], "transition_levels": [{"charges": "0/-1", "above_valence_band_eV": 0.02, "below_conduction_band_eV": 0.62, "kind": "shallow acceptor"}], "formation_energy_with_fermi_level_at_valence_band_top_eV": {"0": 2.85, "-1": 2.87}, "formation_energy_with_fermi_level_in_mid_gap_eV": 2.55, "growth_for_these_energies": {"favours_the_defect": "most", "chemical_potentials_from_elements_at_0_K_eV": {"C": 0.0, "P": -0.7}, "in_equilibrium_with": ["elemental C", "elemental In", "solid InAs from the Materials Project"]}}, "ground_state": {"method": "r²SCAN+rVV10", "program": "our DFT code", "energy_above_hull_meV_per_atom": 2, "magnetic_order": "none"}, "notes_on_the_results": {"notes": ["Aligned by the mean electrostatic potential, HSE06's valence-band top lies 0.16 eV below r²SCAN+rVV10's, and its conduction-band bottom 0.14 eV above r²SCAN+rVV10's, whose gap is 0.33 eV with the supercell's settings. Unless it is said below, a deep level stays put while those edges move, so its depth changes by that edge's shift.", "The level (0/−1) is shallow: no deeper state of its hole was found by a search that began in PBEsol, and a hydrogen-like model with a calculated band mass of 0.26 free-electron masses binds it by roughly 0.018 eV.", "At a charge of −1, it has 4 In at 2.23 Å, where P had 4 In at 2.56 Å.", "These energies put the crystal 2 meV per atom above its competing phases of other formulas, which is within the functional's error, so it is taken as level with them, which narrows the chemical potentials' range or fixes them.", "With the Fermi level at the valence-band top, the formation energy is 4.69 eV at a charge of +1. By these runs that charge is never stable, and in a larger cell the defect may not keep it.", "The remaining notes are on the crystal's structure and ground state.", "In r²SCAN+rVV10, a gap as narrow as this crystal's is often half the real one, or less."]}, "run_times": {"this_property": ["Our DFT code, r²SCAN single point, 2 runs (8 atoms): 10 s (54 k-points) and 20 s (180 k-points) on 4 vCPUs (AMD EPYC).", "Our DFT code, r²SCAN single point with band energies (8 atoms, 108 k-points, bands at 135 k-points): 10 s on 16 vCPUs (AMD EPYC).", "Our DFT code, r²SCAN single point with band energies, 3 runs (8 atoms, 108 k-points): from 10 s (bands at 4 k-points) to 14 s (bands at 17 k-points) on 4 vCPUs (AMD EPYC), summing to 35 s.", "Our DFT code, HSE06 single point with band energies (8 atoms, 108 k-points, bands at 3 k-points): 2.3 min on 16 vCPUs (AMD EPYC).", "Our DFT code, r²SCAN DFPT permittivity and Born charges with their ground state (8 atoms, 54 k-points): 87 s on 16 vCPUs (AMD EPYC).", "Our DFT code, r²SCAN DFPT Γ-point phonons with their ground state (8 atoms, 54 k-points): 7.7 min on 16 vCPUs (AMD EPYC).", "pydefect, finite-size charge corrections, 7 runs: 2 s each on 4 vCPUs (AMD EPYC), summing to 14 s.", "Its runs, timed or not, include those on the perfect crystal, and any on an element, but not those behind its hull of competing phases."]}}